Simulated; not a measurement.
{"formula": "CaWO4", "space_group": "I4_1/a", "property": "the elastic constants, and the bulk, shear and Young's moduli", "method": {"name": "small strains, starting from the crystal as relaxed in revPBE", "program": "our DFT code", "run_in": "revPBE", "as_run": ["Our DFT code strained the relaxed crystal, in revPBE."], "in_general": "The cell is strained slightly along each independent direction, its atoms are relaxed, and the elastic constants are read from the stresses, in the ground state's own method and magnetic order. The moduli are Hill's means for a dense polycrystal at 0 K. They say how a perfect crystal gives at first, and nothing of when it yields or breaks. Our DFT code, VASP or ABINIT gives the forces and stresses, and our own scripts fit the constants to them. Outside our DFT code they also relax the atoms, and they correct VASP's stress for its cutoff."}, "notes": ["Our DFT code strained the relaxed crystal, in revPBE."], "values": {"bulk_modulus_in_GPa": 63, "shear_modulus_in_GPa": 29, "Young's_modulus_in_GPa": 74}, "structure": {"origin_choice": 2, "cell": {"a": 5.367, "c": 11.717}, "sites": [["Ca", "4a", 0, 0.25, 0.125], ["W", "4b", 0, 0.25, 0.625], ["O", "16f", 0.144, 0.0077, 0.7089]], "relaxed_in": "revPBE", "starting_structure": "a measured one from the Crystallography Open Database"}, "notes_on_the_results": {"notes": ["Elastic constants in GPa (atoms relaxed under strains of about 1%, x along a and y in the plane of a and b): C₁₁ = 114, C₁₂ = 39.8, C₁₃ = 40.6, C₃₃ = 98.0, C₄₄ = 24.3, C₆₆ = 28.8, C₁₆ = −7.1.", "A polycrystal, by Hill's mean: bulk modulus 63.0 GPa, shear modulus 28.5 GPa, Young's modulus 74.3 GPa, Poisson's ratio 0.30."]}, "run_times": {"this_calculation": ["Our DFT code, revPBE relaxation in a fixed cell for the elastic constants, 4 runs (12 atoms, 128 k-points): from 11 s to 51 s (both of those: 6 steps) on 16 vCPUs (Intel Xeon), summing to 2.1 min.", "Our DFT code, revPBE relaxation in a fixed cell for the elastic constants (12 atoms, 128 k-points, 1 step): 4 s on 4 vCPUs (Intel Xeon).", "Together these used 33 vCPU-minutes."]}}